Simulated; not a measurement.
{"formula": "Sr8RhAg2", "space_group": "C2/m", "property": "electric field gradients and quadrupole couplings", "method": {"name": "r²SCAN+rVV10", "program": "dft", "known_error": "These runs use the DFT code's usual PAW data, as the ground state did."}, "notes": ["The gradients are for atoms at rest. Vzz is the tensor's principal value of largest size. A coupling is the size of eQVzz/h, for the isotope's tabulated quadrupole moment Q (Stone, IAEA, INDC(NDS)-0833, 2021). A site's number counts its element's sites in the structure's order.", "The gradients are those of the magnetic state, whose order, uneven filling of the orbitals or slight distortion can give a site a gradient or an asymmetry that the structure's symmetry forbids. Where it makes a site's atoms differ, the largest is given. An NQR line leaves out the hyperfine field of that order, which would split it.", "The remaining notes are on the crystal's structure and ground state.", "r²SCAN+rVV10 can give a metal moments that are too large, or that the real one lacks, and can choose the wrong order."], "caution": "Some of these results are doubtful; see the notes after them.", "values": {"sites": {"Sr1": {"Vzz_1e21_V_per_m2": -2.58, "asymmetry": 0.99, "isotope": "87Sr", "quadrupole_coupling_size_MHz": 19.0, "highest_NQR_line_MHz": 2.9}, "Sr2": {"Vzz_1e21_V_per_m2": 2.46, "asymmetry": 0.82, "Vzz_axis": "at 83° to its shortest bond (to Ag)", "isotope": "87Sr", "quadrupole_coupling_size_MHz": 18.1, "highest_NQR_line_MHz": 2.85}, "Sr3": {"Vzz_1e21_V_per_m2": 2.31, "asymmetry": 0.6, "Vzz_axis": "at 82° to its shortest bond (to Rh)", "isotope": "87Sr", "quadrupole_coupling_size_MHz": 17.0, "highest_NQR_line_MHz": 2.75}, "Rh": {"Vzz_1e21_V_per_m2": -1.78, "asymmetry": 0.2}, "Ag": {"Vzz_1e21_V_per_m2": 4.81, "asymmetry": 0.45}}}, "structure": {"cell": {"a": 14.619, "b": 7.992, "c": 8.134, "beta": 89.21}, "sites": [["Sr", "4i", 0.1961, 0, 0.8919], ["Sr", "4i", 0.2956, 0, 0.3947], ["Sr", "8j", 0.042, 0.2473, 0.2434], ["Rh", "2a", 0, 0, 0], ["Ag", "4i", 0.0935, 0, 0.5488]], "relaxed_in": "r²SCAN+rVV10", "starting_structure": "a calculated one from the Alexandria database"}, "ground_state": {"method": "r²SCAN+rVV10", "program": "dft", "energy_above_hull_meV_per_atom": 68, "magnetic_order": "ferromagnetic", "kind_of_order_is_decided_in_this_method": false}, "notes_on_the_results": {"notes": ["At Rh and Ag, a coarser mesh of k-points may change the gradient by up to a quarter, or by 0.04 × 10²¹ V/m² where it is small.", "Where the asymmetry is near 1, Vzz's sign and axis say little.", "The remaining notes are on the crystal's structure and ground state.", "The magnetic order is undecided, since no order with opposed spins was tried."]}, "run_times": {"this_property": ["r²SCAN+rVV10 single point with electric field gradients (11 atoms, 448 k-points, spin-polarised): 6.9 min on 16 vCPUs (Intel Xeon).", "r²SCAN+rVV10 single point with electric field gradients on a coarser k-mesh as a check (11 atoms, 200 k-points, spin-polarised): 3.2 min on 16 vCPUs (Intel Xeon).", "Together these used 2.7 vCPU-hours."]}}